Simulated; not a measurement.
{"formula": "CaNi2O4", "space_group": "P2/c", "property": "electronic permittivity and Born charges", "method": {"name": "HSE06 perturbation theory, with the ions held, on the structure from r²SCAN+U (U = 2.4 eV on Ni), in its magnetic order", "program": "dft", "known_error": "In our tests of HSE06 on 15 magnetic insulators, beside four in which it gave no value or didn't finish, the electronic permittivity was typically 6% from the measured one, and no crystal's mean error was much over 10%, except in two compounds of Eu, whose values were 20 and 51% too high."}, "notes": ["The indices and the reflectance, at normal incidence, hold well below the gap and above the vibrations, and the polarisability is by Clausius and Mossotti's relation. A single permittivity is a mean over directions, and the single index and the reflectance follow from the mean electronic permittivity. The principal indices are listed lowest first, and the birefringence is their spread.", "Tensors have x along a and y in the plane of a and b, and a Born tensor is that of the atom at its site's listed position, with a row for each direction of the field. An element's sites are numbered in the structure's order.", "The structure's stability wasn't tested in HSE06.", "The remaining notes are on the crystal's structure and ground state.", "In our tests on oxides, the gap in r²SCAN with a U missed measured ones by 0.5 eV on average, and was about as often too wide as too narrow.", "r²SCAN+U can choose the wrong magnetic order, or give one to a crystal that really has none."], "caution": "Some of these results are doubtful; see the notes after them.", "values": {"electronic_permittivity": 5.24, "refractive_index": 2.29, "principal_refractive_indices": [1.932, 2.381, 2.516], "birefringence": 0.584, "reflectance_below_the_gap": 0.154, "electronic_polarisability_Å3_per_formula_unit": 10.9, "electronic_permittivity_tensor": [[5.67, 0, 0.01], [0, 6.33, 0], [0.01, 0, 3.73]], "born_charges_e": [{"site": "Ca1", "mean": 2.66, "tensor": [[2.03, 0, 0], [0, 2.04, 0], [0.09, 0, 3.9]]}, {"site": "Ca2", "mean": 2.65, "tensor": [[2.13, 0, 0.03], [0, 1.96, 0], [-0.02, 0, 3.88]]}, {"site": "Ni1", "mean": 2.47, "tensor": [[3.26, -0.04, 0.1], [-0.23, 3.25, -0.16], [0.13, 0.12, 0.89]]}, {"site": "Ni2", "mean": 2.42, "tensor": [[3.22, 0.22, 0.41], [0.12, 3.05, -0.24], [0.27, 0.03, 0.97]]}, {"site": "Ni3", "mean": 2.36, "tensor": [[2.8, -0.37, -0.3], [-0.14, 3.23, -0.16], [-0.22, -0.09, 1.05]]}, {"site": "O1", "mean": -1.94, "tensor": [[-2.14, -0.38, 0.24], [-0.46, -2.04, 0.09], [0.14, 0.04, -1.65]]}, {"site": "O2", "mean": -1.84, "tensor": [[-1.97, 0.26, -0.18], [0.26, -2.24, -0.16], [-0.17, -0.25, -1.31]]}, {"site": "O3", "mean": -1.78, "tensor": [[-1.9, -0.45, -0.11], [-0.38, -2.24, -0.22], [-0.11, -0.16, -1.2]]}, {"site": "O4", "mean": -1.9, "tensor": [[-2.12, 0.05, 0.08], [0.03, -1.87, -0.19], [0.12, -0.03, -1.71]]}]}, "structure": {"cell": {"a": 5.842, "b": 4.942, "c": 11.935, "beta": 114.83}, "sites": [["Ca", "2e", 0, 0.1369, 0.25], ["Ca", "2f", 0.5, 0.5272, 0.25], ["Ni", "2a", 0, 0, 0], ["Ni", "2d", 0.5, 0, 0], ["Ni", "4g", 0.2418, 0.4961, 0.9916], ["O", "4g", 0.116, 0.3224, 0.0986], ["O", "4g", 0.1959, 0.1733, 0.9038], ["O", "4g", 0.3029, 0.1838, 0.586], ["O", "4g", 0.3862, 0.328, 0.3969]], "relaxed_in": "r²SCAN+U (U = 2.4 eV on Ni)", "starting_structure": "a calculated one from the Materials Project"}, "ground_state": {"method": "r²SCAN+U", "program": "dft", "energy_above_hull_meV_per_atom": 7, "magnetic_order": "ferrimagnetic", "kind_of_order_is_decided_in_this_method": false}, "notes_on_the_results": {"notes": ["Where the gap without exact exchange is narrow or closed, as it is here, HSE06's electronic permittivity can be far off.", "The remaining notes are on the crystal's structure and ground state.", "The magnetic order is undecided, since the lowest states are too close to rank with confidence."]}, "run_times": {"this_property": ["HSE06 single point (28 atoms, 24 k-points, spin-polarised): 8.2 min on 16 vCPUs (AMD EPYC).", "HSE06 DFPT permittivity and Born charges with their ground state (28 atoms, 24 k-points, spin-polarised): 65 min on 32 vCPUs (AMD EPYC).", "Together these used 37 vCPU-hours."]}}